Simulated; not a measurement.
{"formula": "BiFeO3", "space_group": "C2/c", "property": "refractive index and optical absorption", "method": {"name": "r²SCAN+U by independent particles, moved to HSE06's gap, without excitons, local fields, phonons or spin–orbit coupling", "program": "dft", "known_error": "We have no test on magnets, and in our tests on 54 other crystals with direct gaps over 1.2 eV, it missed the refractive index measured below the gap by 3% on average."}, "notes": ["In a magnet one shift for all transitions is crude, and those within an ion's own shell, which colour many such crystals, are missing. If p, d or f levels of Bi form a band edge, spin–orbit coupling mixes them, which can brighten a weak or forbidden transition, though not one that parity forbids.", "Spin–orbit coupling, which is left out, narrows the band gap by an estimated 0.19 eV, and may move the onsets by as much.", "The onsets share the error of HSE06's gap. In our tests on 44 magnetic insulators of 3d metals, HSE06 missed the measured gap, mostly an edge of absorption, by 0.7 eV on average, and was usually too wide.", "Coordinates of k are in the reciprocal axes of the conventional cell.", "The remaining notes are on the crystal's structure and ground state.", "In our tests on oxides, the gap in r²SCAN with a U missed measured ones by 0.5 eV on average, and was about as often too wide as too narrow.", "With spin–orbit coupling a gap in r²SCAN+U is usually too narrow, so it needn't be nearer the real one than the gap without.", "r²SCAN+U can choose the wrong magnetic order, or give one to a crystal that really has none."], "values": {"refractive_index_at_long_wavelengths": 2.47, "electronic_permittivity": 6.08, "refractive_index_at_589_nm": 2.6, "refractive_index_at_589_nm_by_polarisation": {"along b": 2.56, "at 30° from a": 2.59, "at 49° from c": 2.65}, "birefringence_at_long_wavelengths": 0.071, "birefringence_at_589_nm": 0.089, "abbe_number": 14, "onset_of_direct_absorption_at_1_per_μm_eV": 3.49, "onset_above_band_gap_eV": 0.13, "onset_of_direct_absorption_at_10_per_μm_eV": 3.66, "direct_absorption_at_589_nm_per_μm": 0, "efficiency_of_an_ideal_solar_cell_0.5_μm_thick_by_direct_absorption_percent": 1.3}, "measured": ["Measured on BiFeO3 (R3c): refractive index 2.6 (film, at 635 nm, approximate, on quartz, grown at 700 °C, transmission).", "Measured on BiFeO3 (rhombohedral 3m perovskite, R3c): refractive index 2.836 (film, 47 nm, at 800 nm, in the basal plane, spectroscopic ellipsometry).", "Measured on BiFeO3 (R3c): refractive index 2.91 (at 1550 nm, 298 K, polycrystalline film, spectroscopic ellipsometry).", "Measured on FeBiO3 (R3c): size of the birefringence 0.34 (at 550 nm, optically negative, 297 K, retardation measured on an oblique cut)."], "structure": {"cell": {"a": 9.579, "b": 5.626, "c": 9.733, "beta": 108.57}, "sites": [["Bi", "8f", 0.1338, 0.1976, 0.6324], ["Fe", "4c", 0.25, 0.25, 0], ["Fe", "4e", 0, 0.2482, 0.25], ["O", "8f", 0.0857, 0.1904, 0.0866], ["O", "8f", 0.1457, 0.0303, 0.8408], ["O", "8f", 0.154, 0.4668, 0.3671]], "relaxed_in": "r²SCAN+U (U = 2.5 eV on Fe)", "starting_structure": "a calculated one from the Alexandria database"}, "ground_state": {"method": "r²SCAN+U", "program": "dft", "energy_above_hull_meV_per_atom": 14, "magnetic_order": "ferrimagnetic"}, "notes_on_the_results": {"notes": ["Every transition is moved up by 0.80 eV, which makes the least direct gap 3.44 eV, as in HSE06. The band gap in HSE06 is 3.36 eV, and without a phonon or the flip of a spin nothing is absorbed between the two.", "The transition across r²SCAN+U's least direct gap, at the zone-boundary point k = (0.5, 0.5, −0.5), is weak: its Kane energy 2|p|²/m is 0.16 eV, as a mean over polarisations. That is summed over the 2 transitions within about 0.03 eV of the lowest. The first transition at that point whose mean Kane energy is 1 eV or more lies 0.59 eV higher.", "The polarisations' onsets lie close together: their spread, from where one reaches 1 per μm to where all do, is 0.07 eV.", "Up to 10 eV, the mean ε₂, smoothed by 0.1 eV, has a peak of 8.4 at 7.0 eV.", "The remaining notes are on the crystal's structure and ground state.", "Another structure of this formula, a measured one (COD 2102909) in space group R3c, lies 11 meV per atom below the crystal.", "Its opposed Fe moments are equal, as in an antiferromagnet, and it counts as ferrimagnetic only because no symmetry relates their sites."]}, "run_times": {"this_property": ["HSE06 single point with band energies (20 atoms, 30 k-points, bands at 7 k-points, spin-polarised): 48 s on 16 vCPUs (AMD EPYC).", "r²SCAN+U single point with independent-particle optics (20 atoms, 192 k-points, 48-point k-mesh for the optics, 174 bands, k·p interpolation between the k-points, spin-polarised): 57 s on 16 vCPUs (AMD EPYC).", "r²SCAN+U single point with independent-particle optics (20 atoms, 192 k-points, 1 k-point for the optics, 51 empty bands, spin-polarised): 53 s on 16 vCPUs (AMD EPYC).", "Together these used 42 vCPU-minutes."]}}